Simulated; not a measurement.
{"property": "binding of a point defect to a dislocation", "host": "SiC", "host_structure": "4H", "dislocation": "basal 90° Shockley partial", "burgers_vector": "1/3⟨1-100⟩, 1.78 Å long", "line": "⟨11-20⟩", "glide_plane": "(0001)", "core": "Si core", "form": "glide set, with the single-period reconstruction, which in r²SCAN lies 0.08 eV/Å above the lowest form found", "defect": "B in place of Si", "series": ["Substitutes for Si, and its vacancy, at the basal 90° Shockley partial (Si core; single period) in 4H-SiC, by defect", "B in place of Si at the dislocations of 4H-SiC, by dislocation"], "definition": "The defect's energy in the perfect crystal less that at its best place found at the core, each over the same cell without it, so that a positive value means attraction. The defect is defined by the atoms added and removed, and may take any shape. The main value has the Fermi level at the middle of each method's own gap, and on each side the charge that HSE06 makes stable there, among those found. The cores' own bands keep their filling.", "cell": "A periodic cell of 896 atoms, 12.3 Å long along the line, has two straight dislocations of opposite sign, joined by a ribbon of single Shockley stacking fault. Each lies 19 Å from the nearest other, and the cell was strained to cancel its mean stress, except along the line. The two cores are chemically unlike. One dislocation takes the defect.", "method": "Plane-wave PAW DFT in our DFT code, at 0 K, with no vibrations or spin–orbit coupling. Every run has a cutoff of 330 eV (the middle of its fade, and below the program's default for many elements) and Gaussian smearing of 0.01 eV. r²SCAN relaxed the structures, at its own lattice. The values in HSE06 and a dielectric-dependent r²SCAN hybrid (15.1% exact exchange, which is 1/ε∞ in r²SCAN) are single points on those. Each supercell's energy follows our DFT code's search for lower electronic states, magnetic ones included. The reference is a perfect supercell of 896 atoms with the same length along the line. Forces are under 0.02 eV/Å, at the k-point (¼, ¼, ¼). Charged cells have Kumagai and Oba's correction, with r²SCAN's static permittivity (a mean of 10.0), and the two cells are aligned by the potential at the atoms farthest from the cores. A charge counts only where our own test finds its carriers bound to the defect, and not spread through the cell or along a core. A carrier that only a hybrid's own relaxation would trap is missed.", "search": "At the core the learned potential PET-MAD made 57 relaxations, from unlike sites and from random leaps. At each charge of the main search another learned potential relaxed 34 starts. DFT relaxed 25 structures: the lowest of those and some sites picked for their strain or bonding, and at other charges its own lowest and some with a bond opened. The perfect crystal was searched likewise, with 9 in DFT.", "known_errors": "This kind of calculation missed its small check against measurements. In Si, r²SCAN binds neutral O 44% and neutral B 90% more strongly than measured, and neutral Au 53% more weakly, though measurements average over sites. A weaker check of sites, mostly against images of nitride alloys, passed with 9 of 10: in eight cases in GaN, AlN and diamond (four from one experiment) r²SCAN puts the solute on the observed side of the core, as its size alone would, and in GaN it picks the dislocation that gathers more Al, but not the one that gathers more Mg. Binding energies in other hosts, and the charge levels, are unchecked. In 15 repeats, a cell with 1.8 times the atoms changed r²SCAN's binding by 0.025 eV (3%) on average, and by up to 0.08 eV (20%) for a charged dopant in GaAs. In 5, a longer line changed it by 0.016 eV (1%) on average. In 29 random cases, two searches from different seeds, one twice as wide and neither with exchanges of atoms, gave main values within 0.05 eV in 25. For a vacancy and an interstitial in SiC they differed by 0.6 and 0.7 eV (19 and 66%). In 6 cases the energy at some charge differed by over 0.1 eV, so the other charges and the levels are less sure. On 67 bindings in 14 semiconductors, r²SCAN in VASP differed by 0.024 eV (2%) on average, and at most by 0.18 eV (43%), for Cu in InP. That leaves out five in which VASP ended in another spin state, and those in which it gave no value. In 58 tests of r²SCAN, PBEsol and RPBE on small cells, these settings gave forces within 0.5% of those at 600 eV with the default cores.", "charge": {"at_the_core": 1, "in_the_perfect_crystal": -1}, "binding_energy_eV": {"r²SCAN": 1.15, "HSE06": 1.35, "dielectric-dependent r²SCAN hybrid": 1.31}, "agreement": "All find attraction. They span 0.20 eV, or 16% of their mean size.", "by_charge": {"+3": {"r²SCAN at the core": "3 C at 1.61–1.63 Å, 0.0 μB, but not stable while the clean core is neutral, so the core itself may hold these carriers", "r²SCAN in the perfect crystal": "not calculated"}, "+2": {"r²SCAN at the core": "3 C at 1.61–1.63 Å, 1.0 μB, but not stable while the clean core is neutral, so the core itself may hold these carriers", "r²SCAN in the perfect crystal": "not calculated"}, "+1": {"r²SCAN at the core": "3 C at 1.61–1.63 Å, 0.0 μB", "r²SCAN in the perfect crystal": "leaves holes in a band"}, "0": {"r²SCAN at the core": "3 C at 1.60–1.62 Å, 1.0 μB", "r²SCAN in the perfect crystal": "4 C at 1.75–1.78 Å, 0.9 μB", "binding_eV": {"r²SCAN": 2.35, "HSE06": 2.6}}, "−1": {"r²SCAN at the core": "3 C at 1.60–1.62 Å, 0.0 μB", "r²SCAN in the perfect crystal": "4 C at 1.76–1.78 Å, 0.0 μB", "binding_eV": {"r²SCAN": 0.91, "HSE06": 0.82}}}, "charge_levels": {"about": "Transitions between the charges that count, in eV above the perfect crystal's valence edge, so with no shallow, hydrogen-like ones. HSE06 has only the charges that r²SCAN makes stable, or nearly so, in or near its gap, at the core or in the crystal. The core's are given only within the window in which the clean core stays neutral, as judged by the clean array's bands and by opening a bond to trap two carriers.", "r²SCAN": {"crystal's_gap": 2.61, "in_the_perfect_crystal": {"0/−1": 0.12}, "window": [0.51, 2.07], "at_the_core": {"+1/0": 1.29, "0/−1": 1.56}, "binding_eV_with_the_Fermi_level_at_the_window's_ends": [2.74, 0.91]}, "HSE06": {"crystal's_gap": 3.14, "in_the_perfect_crystal": {"0/−1": 0.15}, "window": [0.76, 2.61], "at_the_core": {"+1/0": 1.74, "0/−1": 1.93}, "binding_eV_with_the_Fermi_level_at_the_window's_ends": [2.97, 0.82]}}, "by_place": {"about": "r²SCAN's binding at each unlike place that it relaxed, with the charge −1 there and in the perfect crystal. The crystal has hexagonal and cubic sites, and the reference is the lower, so a place of the other sort includes their difference.", "columns": ["x from the core's middle (Å)", "y", "the clean site's volume (% over the crystal's)", "nearest atoms", "binding (eV)"], "rows": [[1.5, 0.8, 10.5, "3 C at 1.60–1.62 Å", 0.91], [-1.6, 0.8, 13.2, "3 C at 1.61–1.63 Å", 0.77], [-1.2, 0.8, 13.2, "3 C at 1.69–1.82 Å", 0.49], [0.4, 3.2, -5.6, "4 C at 1.70–1.79 Å", 0.47], [-2.2, 3.2, -5.6, "4 C at 1.71–1.74 Å", 0.38], [-6.7, 10.6, 0.3, "4 C at 1.75–1.77 Å", 0.08, "between the dislocations"]]}, "structures_in_r²SCAN": {"about": "Of the main states. Atoms are given in Å from the guest, with z along the line, and at the core y normal to (0001). The crystal's nearest neighbours are 1.89 Å apart. A Löwdin charge depends on its basis, and suits only a comparison of the two places.", "clean_core": {"period_ang": 3.08, "in_6.16_ang_of_line": {"rings_of_3_4_5_or_7_atoms": {"5": 2, "7": 6}, "atoms_without_their_four_usual_neighbours": {"Si bonded to 3 C and 1 Si": 4}}, "shortest_and_longest_bonds_ang": {"Si–C": [1.84, 2.02], "Si–Si": [2.39, 2.39]}, "least_and_greatest_bond_angle_deg": [95, 134]}, "at_the_core": {"ang_from_the_core's_middle": 1.7, "side": "the extra half-plane's (compressed)", "clean_site's_Voronoi_volume_percent_over_the_crystal's": 13.2, "clean_site's_neighbours": {"C": 3, "Si": 1}, "electron's_potential_energy_at_the_clean_site_over_the_far_atoms'_eV": 0.25, "nearest_atoms": "3 C at 1.61–1.63 Å", "ang_off_its_site": 0.42, "host_atoms_that_moved_over_0.3_bonds": 0, "Lowdin_charge_e": 0.16, "moment_added_to_the_cell_muB": 0.0, "charge_correction_eV": 0.07, "atoms": ["B 0.00 0.00 0.00", "C 0.15 1.60 -0.08", "C -0.42 -0.77 -1.35", "C -0.11 -0.75 1.44", "Si -2.16 -0.20 1.50", "Si -2.23 -0.23 -1.54", "Si -0.67 2.33 1.46", "Si -0.69 2.33 -1.62", "Si 0.34 -0.06 -2.91", "Si 1.87 2.32 -0.18", "Si 2.73 -0.06 1.28", "Si 0.04 -2.67 1.45", "Si -0.04 -2.66 -1.56", "C -3.02 -0.89 0.00", "Si 2.51 -0.07 -1.98", "Si 0.42 -0.04 3.21", "C -2.38 1.65 1.47", "C 3.16 -0.80 -0.31", "C -2.40 1.65 -1.61"]}, "in_the_perfect_crystal": {"nearest_atoms": "4 C at 1.76–1.78 Å", "ang_off_its_site": 0.0, "host_atoms_that_moved_over_0.3_bonds": 0, "Lowdin_charge_e": 0.1, "moment_added_to_the_cell_muB": 0.0, "charge_correction_eV": 0.07, "atoms": ["B 0.00 0.00 0.00", "C 1.66 -0.59 0.00", "C -0.83 -0.59 1.44", "C -0.83 -0.59 -1.44", "C 0.00 1.78 0.00", "Si 2.62 0.00 1.51", "Si 2.62 0.00 -1.51", "Si -2.62 0.00 1.51", "Si -2.62 0.00 -1.51", "Si 1.75 -2.47 0.00", "Si -0.88 -2.47 -1.52", "Si -0.88 -2.47 1.52", "Si 0.00 0.00 3.03", "Si 1.74 2.48 0.00", "Si -0.87 2.48 -1.51", "Si 0.00 0.00 -3.03", "Si -0.87 2.48 1.51"]}}, "run_times": ["r²SCAN relaxation of the host alone in the dipole's cell, with a search for lower electronic states, in our DFT code (896 atoms): 529 s on 32 vCPUs (AMD EPYC).", "a search of a defect's sites and shapes, with the learned potential PET-MAD, 2 runs (896 atoms): 256 to 352 s each on 16 vCPUs (AMD EPYC).", "r²SCAN relaxation of the defect in the dipole's cell, with a search for lower electronic states, in our DFT code, 25 runs (896 atoms): 32 to 100 s each on one H100.", "relaxations with a learned potential, and not DFT, 8 runs (896 atoms): 6 to 17 s each on one shared H100.", "r²SCAN relaxation of the host after the guest has left, in the dipole's cell, with a search for lower electronic states, in our DFT code (896 atoms): 42 s on one H100.", "HSE06 single point of the defect in the dipole's cell, with a search for lower electronic states, in our DFT code, 5 runs (896 atoms): 60 to 68 s each on one H100.", "HSE06 single point of the host alone in the dipole's cell, with a search for lower electronic states, in our DFT code (896 atoms): 61 s on one H200.", "r²SCAN relaxation of carriers that the clean core traps, in the dipole's cell, with a search for lower electronic states, in our DFT code, 2 runs (896 atoms): 951 to 1,239 s each on 32 vCPUs (AMD EPYC).", "HSE06 single point of carriers that the clean core traps, in the dipole's cell, with a search for lower electronic states, in our DFT code (896 atoms): 58 s on one H100.", "dielectric-dependent r²SCAN hybrid single point of the defect in the dipole's cell, with a search for lower electronic states, in our DFT code (896 atoms): 91 s on one H100.", "dielectric-dependent r²SCAN hybrid single point of the host alone in the dipole's cell, with a search for lower electronic states, in our DFT code (896 atoms): 83 s on one H100.", "r²SCAN relaxation of the host alone in the perfect supercell, with a search for lower electronic states, in our DFT code (896 atoms): 455 s on 32 vCPUs (AMD EPYC).", "r²SCAN relaxation of the defect in the perfect supercell, with a search for lower electronic states, in our DFT code, 9 runs (896 atoms): 31 to 52 s each on one H100.", "HSE06 single point of the defect in the perfect supercell, with a search for lower electronic states, in our DFT code, 2 runs (896 atoms): 62 to 64 s each on one H100.", "HSE06 single point of the host alone in the perfect supercell, with a search for lower electronic states, in our DFT code (896 atoms): 61 s on one H200.", "dielectric-dependent r²SCAN hybrid single point of the defect in the perfect supercell, with a search for lower electronic states, in our DFT code (896 atoms): 86 s on one H100.", "dielectric-dependent r²SCAN hybrid single point of the host alone in the perfect supercell, with a search for lower electronic states, in our DFT code (896 atoms): 88 s on one H100."]}